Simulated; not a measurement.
{"formula": "Bi2Pt2O7", "space_group": "Fd-3m", "property": "Seebeck coefficient against doping and temperature", "of": {"carriers": "holes"}, "method": {"name": "Boltzmann equation at a constant relaxation time, on HSE06's bands with spin–orbit coupling, as our own script fitted them to its levels and r²SCAN's", "program": "The DFT code and BoltzTraP2 26.3.1", "known_error": "In our tests on 16 doped crystals with gaps under 1 eV in r²SCAN, it missed 66 measured coefficients by 20 μV/K in the median, and nine in ten by under 70."}, "notes": ["BoltzTraP2 interpolated the bands from 76 k-points that symmetry leaves distinct, and misses further points near the edges by about 2 meV.", "Each mass is that of one parabolic band with as many holes and the same conductivity or Seebeck coefficient.", "While one sign of carrier conducts, the coefficient depends on how the relaxation time changes with energy, and not on its length. The second set of values has scattering in proportion to the density of states, which in doped crystals missed measurements by more, nearly always falling short, and sometimes had the wrong sign.", "The highest power factor is sought among the dopings of 10¹⁷ to 10²¹ per cm³ that give the coefficient the carriers' own sign, and leave the Fermi level within 0.5 eV of the gap.", "Doping only moves the Fermi level in the static crystal's bands, which is crude at 10²¹ per cm³. Phonon drag and polarons are left out, and whether the crystal can be so doped or so heated isn't calculated.", "The remaining notes are on the crystal's structure and ground state.", "The ground state's two gaps alone don't show whether spin–orbit coupling has inverted the bands.", "With spin–orbit coupling a gap in r²SCAN is usually too narrow, unless the bands are inverted, so it needn't be nearer the real one than the gap without."], "caution": "The crystal's structure or ground state is in some doubt; see the notes after the results.", "values": {"net_doping_per_cm3": [1e+18, 1e+19, 1e+20, 1e+21], "seebeck_coefficient_microvolt_per_K": {"300 K": [522, 326, 148, 42], "600 K": [618, 421, 230, 84], "900 K": [679, 481, 287, 123]}, "seebeck_coefficient_with_scattering_by_density_of_states_microvolt_per_K": {"300 K": [465, 271, 103, 12], "600 K": [558, 360, 172, 29], "900 K": [611, 413, 219, 53]}, "conductivity_over_relaxation_time_1e18_per_ohm_m_s": {"300 K": [0.021, 0.21, 2.0, 16], "600 K": [0.019, 0.19, 1.8, 15], "900 K": [0.017, 0.17, 1.6, 14]}, "fermi_level_below_the_valence_band_top_eV": {"300 K": [-0.09, -0.03, 0.05, 0.24], "600 K": [-0.24, -0.12, 0.01, 0.23], "900 K": [-0.42, -0.24, -0.05, 0.2]}, "conductivity_mass_in_electron_masses": {"300 K": [1.3, 1.3, 1.4, 1.8], "600 K": [1.5, 1.5, 1.5, 1.9], "900 K": [1.7, 1.7, 1.7, 2.1]}, "seebeck_mass_in_electron_masses": {"300 K": [1.2, 1.3, 1.3, 1.4], "600 K": [1.3, 1.3, 1.3, 1.5], "900 K": [1.4, 1.4, 1.4, 1.6]}, "highest_power_factor_over_relaxation_time_1e10_W_per_m_K2_s": {"300 K": 4.4, "600 K": 12, "900 K": 21}, "doping_at_that_power_factor_per_cm3": {"300 K": 1e+20, "600 K": 4e+20, "900 K": 7e+20}, "seebeck_coefficient_at_that_power_factor_microvolt_per_K": {"300 K": 135, "600 K": 140, "900 K": 141}, "gap_of_these_bands_eV": 1.83}, "structure": {"origin_choice": 2, "cell": {"a": 10.423}, "sites": [["Bi", "16c", 0, 0, 0], ["Pt", "16d", 0.5, 0.5, 0.5], ["O", "8a", 0.125, 0.125, 0.125], ["O", "48f", 0.4183, 0.125, 0.125]], "relaxed_in": "r²SCAN", "starting_structure": "a calculated one from the Materials Project"}, "ground_state": {"method": "r²SCAN", "program": "dft", "energy_above_hull_meV_per_atom": 11, "magnetic_order": "none"}, "notes_on_the_results": {"notes": ["The bands are r²SCAN's, corrected by a fit to HSE06's own levels at 33 k-points. Near the edges the fit misses a point that is left out of it by about 4 meV, on average.", "The bands have a gap of 1.83 eV, against a gap of 0.78 eV in r²SCAN with spin–orbit coupling.", "Within 0.3 eV of their top, the valence bands have maxima at Γ (one valley).", "The remaining notes are on the crystal's structure and ground state.", "In our tests on compounds of Rh, Ir, Pd, Pt or Au with oxygen or a halogen, so narrow a gap in r²SCAN was typically 45 to 65% narrower than HSE06's, which may itself be too wide."]}, "run_times": {"this_property": ["r²SCAN+SOC single point with band energies, 6 runs (22 atoms, 3×3×3 k-mesh): from 8 s (bands at 3 k-points) to 41 s (bands at 57 k-points) on 16 vCPUs (AMD EPYC), summing to 1.8 min.", "Gaussian-process model of a hybrid's correction to the bands, 3 runs: 1 to 2 s each on 4 vCPUs (AMD EPYC), summing to 5 s.", "HSE06+SOC single point with band energies, 4 runs (22 atoms, 16 k-points, light settings): from 65 s (bands at 6 k-points) to 90 s (bands at 9 k-points) on 32 vCPUs (AMD EPYC), summing to 5.0 min.", "BoltzTraP2, band interpolation and Boltzmann transport (22 atoms, 11 bands, 76 irreducible k-points): 8 s on 4 vCPUs (AMD EPYC).", "BoltzTraP2, band interpolation and search for valleys (22 atoms, 11 bands, 76 irreducible k-points): 4 s on 4 vCPUs (AMD EPYC).", "Together these used 3.2 vCPU-hours."]}}